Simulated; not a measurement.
{"formula": "NaC3O3N3H3Cl", "space_group": "P6_3/mmc", "property": "band gap under pressure", "method": {"name": "r²SCAN, from cells of slightly less and more volume with the shape and atoms relaxed, at 0 K", "program": "dft", "known_error": "In our tests of r²SCAN on nine mostly stiff crystals without moments, the gap's dE/d ln V was on average 1.0 eV from the measured one and its dE/dP 7 meV per GPa, though a soft crystal's error per GPa can be many times that."}, "notes": ["The remaining notes are on the crystal's structure and ground state.", "The gap in r²SCAN is typically 20 to 30% too narrow, by our tests."], "caution": "Some of these results are doubtful; see the notes after them.", "structure": {"cell": {"a": 7.673, "c": 6.352}, "sites": [["Na", "2a", 0, 0, 0], ["C", "6h", 0.7718, 0.5436, 0.25], ["O", "6h", 0.8641, 0.7282, 0.25], ["N", "6h", 0.5663, 0.1326, 0.25], ["H", "6h", 0.4883, 0.9766, 0.25], ["Cl", "2c", "1/3", "2/3", 0.25]], "relaxed_in": "r²SCAN", "starting_structure": "a measured one from the Crystallography Open Database"}, "values": {"gap_slope_with_pressure_meV_per_GPa": -3.2, "gap_slope_with_log_volume_eV": 0.09, "least_direct_gap_slope_with_log_volume_eV": -0.11, "hydrostatic_bulk_modulus_GPa": 27.1}, "ground_state": {"method": "r²SCAN", "program": "dft", "energy_above_hull_meV_per_atom": 0, "band_gap_eV": 4.75, "magnetic_order": "none"}, "notes_on_the_results": {"notes": ["With 2% less and more volume (steps of 0.02 in ln V), and the shape and atoms relaxed, the pressure changes by +0.58 and −0.51 GPa, which is a bulk modulus of 27.1 GPa. Each 1% of volume changes a by 0.15% and c by 0.70%.", "The r²SCAN gap changes by −4 meV when squeezed and by 0 meV when stretched, so dE/d ln V is 0.09 eV and dE/dP is −3.2 meV per GPa. The two sides differ, so that slope is rough.", "The least direct gap changes by 0 meV when squeezed and by −4 meV when stretched, so its dE/d ln V is −0.11 eV and its dE/dP is 4.0 meV per GPa. The two sides differ, so that slope is rough.", "A slope of under 1 eV in the volume is within the method's error, so even its sign is unsure."]}, "run_times": {"this_property": ["r²SCAN relaxation in a fixed cell, 5 runs (28 atoms, 150 k-points): from 8 s (1 step) to 17 s (5 steps) on 16 vCPUs (AMD EPYC), summing to 56 s.", "r²SCAN single point with band energies, 3 runs (28 atoms, 36 k-points, bands at 30 k-points): 7 to 9 s each on 16 vCPUs (AMD EPYC), summing to 24 s.", "Together these used 21 vCPU-minutes."]}}